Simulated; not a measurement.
{"material": "amorphous Ba₀.₅Si₀.₅O₀.₉₁N₀.₃₉ on GaN", "family": "amorphous insulators on GaN and silicon carbide", "design": {"channel": "GaN", "host": "Si", "guest": "Ba", "share": 0.5, "nitrogen": 0.3}, "what": "one periodic stack of amorphous Ba₀.₅Si₀.₅O₀.₉₁N₀.₃₉ and GaN(0001), with two interfaces", "formula": "Ba25Ga120H18N142O51Si25", "method": "Quenched from the melt with the learned potential PET-MAD, and partly relaxed in r²SCAN with the channel's inner planes held. The barriers use this stack's line-up, HSE06 edges for the channel, and dielectric-dependent PBE0 edges for the vibrating glass. The channel is two mirrored halves, whose backs are capped with hydrogen and face each other across a gap.", "check_against_measurements": {"summary": "Barriers for holes were compared with 18 photoemission values from three groups, mostly of simple oxides on GaN. A change of insulator within one group's values was 0.63 eV off, against 1.03 eV for predicting no change, but among the metal oxides alone it was hardly better than predicting no change. Barriers for electrons failed the same check (1.6 eV off, no better than no change), and oxynitrides, the interface's own dipole and the other properties are unchecked.", "properties": {"barrier for holes": {"bar": "missed, with an error in a change of 0.63 eV, where 0.5 was allowed and predicting no change gives 1.03", "least_change_taken_as_resolved": "0.65 eV"}}, "failed": {"barrier for electrons": "an error in a change of 1.63 eV, against a bar of 0.50 and 1.60 for predicting no change"}}, "known_limit": "Against 12 measured cases on GaN and SiC, ten of this method's conduction edges were within about 0.8 eV, as often high as low. MgO's was about 3 eV too low, and that of an oxide of Al and Ti 1.5 eV too high. So a change in the barrier for electrons between insulators was no better than predicting none.", "caveats": ["By our own rule, a cell is partly crystallised if its cations' strongest Bragg peak is over half a perfect crystal's. Glassy ones have 0.15 to 0.4 of it, and some lie between.", "The hybrid's gaps of these glasses can miss those of real films by about 2 eV either way. Silica's is 9.9 eV against a measured 8.9 (Afanas'ev and Stesmans, 2000), and MgO's barriers on GaN are 2.3 eV for holes and 0.1 for electrons, against a measured 1.2 and 2.8 (Supardan and colleagues, 2019)."], "against_photoemission": "This very pair wasn't compared. In the check's SiO₂ on GaN, the barrier for holes is within 0.1 eV of the median of 2 series of measurements (whose values span 1.2 eV). Nitrogen moves the valence edge, and this design may miss by another amount.", "quench_ps": 13.8, "partly_crystallised": false, "strongest_bragg_peak_of_the_cations": 0.192, "barriers_ev": {"electrons": 2.611, "holes": -1.021}, "r2scan_gap_at_one_k_point_ev": 0.093, "largest_force_left_ev_angstrom": 0.369, "structure_from_learned_potential": {"lattice_angstrom": [[9.567, 5.524, 0.0], [-9.567, 5.524, 0.0], [0.0, 0.0, 50.448]], "sites_fractional": [["Ga", 0.0059, 0.5031, 0.5503], ["Ga", 0.1617, 0.8243, 0.5555], ["Ga", 0.9997, 0.9965, 0.5541], ["Ga", 0.1643, 0.33, 0.557], ["Ga", 0.3455, 0.6737, 0.5562], ["Ga", 0.3379, 0.1653, 0.5551], ["Ga", 0.4998, 0.5008, 0.5562], ["Ga", 0.6728, 0.8427, 0.5561], ["Ga", 0.5003, 0.9989, 0.5564], ["Ga", 0.6673, 0.3336, 0.5494], ["Ga", 0.8344, 0.6712, 0.56], ["Ga", 0.8348, 0.171, 0.556], ["N", 0.1753, 0.6653, 0.5423], ["N", 0.3298, 0.9939, 0.5436], ["N", 0.1704, 0.1667, 0.5443], ["N", 0.3316, 0.4985, 0.5446], ["N", 0.5056, 0.8385, 0.5422], ["N", 0.5026, 0.3366, 0.5422], ["N", 0.668, 0.669, 0.5451], ["N", 0.8385, 0.0085, 0.5423], ["N", 0.6658, 0.1661, 0.5433], ["N", 0.8364, 0.5035, 0.5448], ["N", 0.9976, 0.8268, 0.5429], ["N", 0.003, 0.3351, 0.5424], ["Ga", 0.1698, 0.6682, 0.5036], ["Ga", 0.3328, 0.9987, 0.5047], ["Ga", 0.1669, 0.1667, 0.5048], ["Ga", 0.3327, 0.5, 0.5051], ["Ga", 0.501, 0.8339, 0.5042], ["Ga", 0.4986, 0.334, 0.5034], ["Ga", 0.6672, 0.6675, 0.5055], ["Ga", 0.8334, 0.0006, 0.5042], ["Ga", 0.6664, 0.1642, 0.5038], ["Ga", 0.8343, 0.5028, 0.5037], ["Ga", 0.9993, 0.8319, 0.5045], ["Ga", 0.0007, 0.3321, 0.5037], ["N", 0.0, 0.5, 0.492], ["N", 0.1667, 0.8333, 0.492], ["N", 0.0, 0.0, 0.492], ["N", 0.1667, 0.3333, 0.492], ["N", 0.3333, 0.6667, 0.492], ["N", 0.3333, 0.1667, 0.492], ["N", 0.5, 0.5, 0.492], ["N", 0.6667, 0.8333, 0.492], ["N", 0.5, 0.0, 0.492], ["N", 0.6667, 0.3333, 0.492], ["N", 0.8333, 0.6667, 0.492], ["N", 0.8333, 0.1667, 0.492], ["Ga", 0.0, 0.5, 0.4532], ["Ga", 0.1667, 0.8333, 0.4532], ["Ga", 0.0, 0.0, 0.4532], ["Ga", 0.1667, 0.3333, 0.4532], ["Ga", 0.3333, 0.6667, 0.4532], ["Ga", 0.3333, 0.1667, 0.4532], ["Ga", 0.5, 0.5, 0.4532], ["Ga", 0.6667, 0.8333, 0.4532], ["Ga", 0.5, 0.0, 0.4532], ["Ga", 0.6667, 0.3333, 0.4532], ["Ga", 0.8333, 0.6667, 0.4532], ["Ga", 0.8333, 0.1667, 0.4532], ["N", 0.1667, 0.6667, 0.4405], ["N", 0.3333, 1.0, 0.4405], ["N", 0.1667, 0.1667, 0.4405], ["N", 0.3333, 0.5, 0.4405], ["N", 0.5, 0.8333, 0.4405], ["N", 0.5, 0.3333, 0.4405], ["N", 0.6667, 0.6667, 0.4405], ["N", 0.8333, 1.0, 0.4405], ["N", 0.6667, 0.1667, 0.4405], ["N", 0.8333, 0.5, 0.4405], ["N", 0.0, 0.8333, 0.4405], ["N", 1.0, 0.3333, 0.4405], ["Ga", 0.1667, 0.6667, 0.4017], ["Ga", 0.3333, 1.0, 0.4017], ["Ga", 0.1667, 0.1667, 0.4017], ["Ga", 0.3333, 0.5, 0.4017], ["Ga", 0.5, 0.8333, 0.4017], ["Ga", 0.5, 0.3333, 0.4017], ["Ga", 0.6667, 0.6667, 0.4017], ["Ga", 0.8333, 1.0, 0.4017], ["Ga", 0.6667, 0.1667, 0.4017], ["Ga", 0.8333, 0.5, 0.4017], ["Ga", 0.0, 0.8333, 0.4017], ["Ga", 1.0, 0.3333, 0.4017], ["N", 0.0, 0.5, 0.389], ["N", 0.1667, 0.8333, 0.389], ["N", 0.0, 0.0, 0.389], ["N", 0.1667, 0.3333, 0.389], ["N", 0.3333, 0.6667, 0.389], ["N", 0.3333, 0.1667, 0.389], ["N", 0.5, 0.5, 0.389], ["N", 0.6667, 0.8333, 0.389], ["N", 0.5, 0.0, 0.389], ["N", 0.6667, 0.3333, 0.389], ["N", 0.8333, 0.6667, 0.389], ["N", 0.8333, 0.1667, 0.389], ["Ga", 0.0, 0.5, 0.3502], ["Ga", 0.1667, 0.8333, 0.3502], ["Ga", 0.0, 0.0, 0.3502], ["Ga", 0.1667, 0.3333, 0.3502], ["Ga", 0.3333, 0.6667, 0.3502], ["Ga", 0.3333, 0.1667, 0.3502], ["Ga", 0.5, 0.5, 0.3502], ["Ga", 0.6667, 0.8333, 0.3502], ["Ga", 0.5, 0.0, 0.3502], ["Ga", 0.6667, 0.3333, 0.3502], ["Ga", 0.8333, 0.6667, 0.3502], ["Ga", 0.8333, 0.1667, 0.3502], ["N", 0.1667, 0.6667, 0.3375], ["N", 0.3333, 1.0, 0.3375], ["N", 0.1667, 0.1667, 0.3375], ["N", 0.3333, 0.5, 0.3375], ["N", 0.5, 0.8333, 0.3375], ["N", 0.5, 0.3333, 0.3375], ["N", 0.6667, 0.6667, 0.3375], ["N", 0.8333, 1.0, 0.3375], ["N", 0.6667, 0.1667, 0.3375], ["N", 0.8333, 0.5, 0.3375], ["N", 0.0, 0.8333, 0.3375], ["N", 1.0, 0.3333, 0.3375], ["H", 0.3333, 1.0, 0.3173], ["H", 0.1667, 0.1667, 0.3173], ["H", 0.3333, 0.5, 0.3173], ["H", 0.5, 0.8333, 0.3173], ["H", 0.6667, 0.6667, 0.3173], ["H", 0.6667, 0.1667, 0.3173], ["H", 0.8333, 0.5, 0.3173], ["H", 0.0, 0.8333, 0.3173], ["H", 1.0, 0.3333, 0.3173], ["Ga", 0.9965, 0.5015, 0.0004], ["Ga", 0.1605, 0.8277, 0.9958], ["Ga", 0.0039, 0.0036, 0.0018], ["Ga", 0.1647, 0.3399, 0.0014], ["Ga", 0.3347, 0.6702, 0.9959], ["Ga", 0.3361, 0.1717, 0.9982], ["Ga", 0.4938, 0.4946, 0.9969], ["Ga", 0.6697, 0.8393, 0.0025], ["Ga", 0.4981, 0.9989, 0.0107], ["Ga", 0.6659, 0.3386, 0.0007], ["Ga", 0.8299, 0.6662, 0.9976], ["Ga", 0.8347, 0.1694, 0.0038], ["N", 0.1677, 0.6676, 0.011], ["N", 0.3287, 0.9982, 0.0118], ["N", 0.1702, 0.1727, 0.0121], ["N", 0.3335, 0.5054, 0.0116], ["N", 0.4991, 0.8318, 0.0135], ["N", 0.4989, 0.3342, 0.0127], ["N", 0.662, 0.6666, 0.0113], ["N", 0.8368, 0.0042, 0.0145], ["N", 0.6665, 0.1691, 0.0129], ["N", 0.8319, 0.5022, 0.0138], ["N", 0.0001, 0.8339, 0.0116], ["N", 0.9975, 0.3359, 0.0144], ["Ga", 0.1676, 0.6673, 0.0502], ["Ga", 0.328, 0.9995, 0.0518], ["Ga", 0.1676, 0.1681, 0.0513], ["Ga", 0.3346, 0.5017, 0.0506], ["Ga", 0.499, 0.829, 0.0527], ["Ga", 0.4995, 0.334, 0.0511], ["Ga", 0.6662, 0.6647, 0.0506], ["Ga", 0.8342, 0.0001, 0.0528], ["Ga", 0.6692, 0.1702, 0.0531], ["Ga", 0.8339, 0.5012, 0.0516], ["Ga", 0.9996, 0.8319, 0.0507], ["Ga", 0.001, 0.3351, 0.0525], ["N", 0.0, 0.5, 0.0642], ["N", 0.1667, 0.8333, 0.0642], ["N", 0.0, 0.0, 0.0642], ["N", 0.1667, 0.3333, 0.0642], ["N", 0.3333, 0.6667, 0.0642], ["N", 0.3333, 0.1667, 0.0642], ["N", 0.5, 0.5, 0.0642], ["N", 0.6667, 0.8333, 0.0642], ["N", 0.5, 0.0, 0.0642], ["N", 0.6667, 0.3333, 0.0642], ["N", 0.8333, 0.6667, 0.0642], ["N", 0.8333, 0.1667, 0.0642], ["Ga", 0.0, 0.5, 0.103], ["Ga", 0.1667, 0.8333, 0.103], ["Ga", 0.0, 0.0, 0.103], ["Ga", 0.1667, 0.3333, 0.103], ["Ga", 0.3333, 0.6667, 0.103], ["Ga", 0.3333, 0.1667, 0.103], ["Ga", 0.5, 0.5, 0.103], ["Ga", 0.6667, 0.8333, 0.103], ["Ga", 0.5, 0.0, 0.103], ["Ga", 0.6667, 0.3333, 0.103], ["Ga", 0.8333, 0.6667, 0.103], ["Ga", 0.8333, 0.1667, 0.103], ["N", 0.1667, 0.6667, 0.1157], ["N", 0.3333, 1.0, 0.1157], ["N", 0.1667, 0.1667, 0.1157], ["N", 0.3333, 0.5, 0.1157], ["N", 0.5, 0.8333, 0.1157], ["N", 0.5, 0.3333, 0.1157], ["N", 0.6667, 0.6667, 0.1157], ["N", 0.8333, 1.0, 0.1157], ["N", 0.6667, 0.1667, 0.1157], ["N", 0.8333, 0.5, 0.1157], ["N", 0.0, 0.8333, 0.1157], ["N", 1.0, 0.3333, 0.1157], ["Ga", 0.1667, 0.6667, 0.1544], ["Ga", 0.3333, 1.0, 0.1544], ["Ga", 0.1667, 0.1667, 0.1544], ["Ga", 0.3333, 0.5, 0.1544], ["Ga", 0.5, 0.8333, 0.1544], ["Ga", 0.5, 0.3333, 0.1544], ["Ga", 0.6667, 0.6667, 0.1544], ["Ga", 0.8333, 1.0, 0.1544], ["Ga", 0.6667, 0.1667, 0.1544], ["Ga", 0.8333, 0.5, 0.1544], ["Ga", 0.0, 0.8333, 0.1544], ["Ga", 1.0, 0.3333, 0.1544], ["N", 0.0, 0.5, 0.1671], ["N", 0.1667, 0.8333, 0.1671], ["N", 0.0, 0.0, 0.1671], ["N", 0.1667, 0.3333, 0.1671], ["N", 0.3333, 0.6667, 0.1671], ["N", 0.3333, 0.1667, 0.1671], ["N", 0.5, 0.5, 0.1671], ["N", 0.6667, 0.8333, 0.1671], ["N", 0.5, 0.0, 0.1671], ["N", 0.6667, 0.3333, 0.1671], ["N", 0.8333, 0.6667, 0.1671], ["N", 0.8333, 0.1667, 0.1671], ["Ga", 0.0, 0.5, 0.2059], ["Ga", 0.1667, 0.8333, 0.2059], ["Ga", 0.0, 0.0, 0.2059], ["Ga", 0.1667, 0.3333, 0.2059], ["Ga", 0.3333, 0.6667, 0.2059], ["Ga", 0.3333, 0.1667, 0.2059], ["Ga", 0.5, 0.5, 0.2059], ["Ga", 0.6667, 0.8333, 0.2059], ["Ga", 0.5, 0.0, 0.2059], ["Ga", 0.6667, 0.3333, 0.2059], ["Ga", 0.8333, 0.6667, 0.2059], ["Ga", 0.8333, 0.1667, 0.2059], ["N", 0.1667, 0.6667, 0.2186], ["N", 0.3333, 1.0, 0.2186], ["N", 0.1667, 0.1667, 0.2186], ["N", 0.3333, 0.5, 0.2186], ["N", 0.5, 0.8333, 0.2186], ["N", 0.5, 0.3333, 0.2186], ["N", 0.6667, 0.6667, 0.2186], ["N", 0.8333, 1.0, 0.2186], ["N", 0.6667, 0.1667, 0.2186], ["N", 0.8333, 0.5, 0.2186], ["N", 0.0, 0.8333, 0.2186], ["N", 1.0, 0.3333, 0.2186], ["H", 0.3333, 1.0, 0.2388], ["H", 0.1667, 0.1667, 0.2388], ["H", 0.3333, 0.5, 0.2388], ["H", 0.5, 0.8333, 0.2388], ["H", 0.6667, 0.6667, 0.2388], ["H", 0.6667, 0.1667, 0.2388], ["H", 0.8333, 0.5, 0.2388], ["H", 0.0, 0.8333, 0.2388], ["H", 1.0, 0.3333, 0.2388], ["N", 0.5656, 0.1891, 0.7274], ["Si", 0.3071, 0.1592, 0.7921], ["Ba", 0.7223, 0.9732, 0.8825], ["Ba", 0.8245, 0.5142, 0.807], ["O", 0.8462, 0.9926, 0.9233], ["O", 0.913, 0.089, 0.6226], ["O", 0.994, 0.7735, 0.8335], ["O", 0.2563, 0.5692, 0.8774], ["Si", 0.8282, 0.68, 0.6257], ["Ba", 0.6692, 0.7167, 0.8356], ["O", 0.7053, 0.2778, 0.7752], ["O", 0.5259, 0.1238, 0.6817], ["O", 0.7647, 0.651, 0.7681], ["O", 0.7381, 0.5669, 0.6485], ["Si", 0.4446, 0.0415, 0.7098], ["Si", 0.3973, 0.5574, 0.8774], ["N", 0.961, 0.4666, 0.9631], ["O", 0.7579, 0.0262, 0.6946], ["Si", 0.589, 0.5537, 0.7681], ["O", 0.8454, 0.8432, 0.6952], ["Ba", 0.1716, 0.6243, 0.9255], ["N", 0.3802, 0.8556, 0.7929], ["Ba", 0.2148, 0.7175, 0.8395], ["O", 0.6812, 0.3423, 0.964], ["O", 0.3683, 0.7082, 0.9603], ["O", 0.8549, 0.2361, 0.5903], ["Si", 0.9782, 0.2511, 0.6103], ["O", 0.2823, 0.0204, 0.7094], ["O", 0.0371, 0.7025, 0.8827], ["O", 0.9577, 0.9423, 0.5884], ["O", 0.9965, 0.4847, 0.8344], ["O", 0.093, 0.744, 0.7032], ["O", 0.1881, 0.6666, 0.6336], ["Si", 0.221, 0.8503, 0.7224], ["O", 0.8544, 0.1707, 0.9632], ["Si", 0.1439, 0.2938, 0.781], ["O", 0.9998, 0.3465, 0.6355], ["Si", 0.8793, 0.9961, 0.7067], ["Ba", 0.3015, 0.5182, 0.6283], ["O", 0.7914, 0.3317, 0.6928], ["Ba", 0.561, 0.6787, 0.9369], ["O", 0.4051, 0.7062, 0.5916], ["Si", 0.2986, 0.9307, 0.7786], ["O", 0.5324, 0.8511, 0.6377], ["Si", 0.4605, 0.3242, 0.6083], ["O", 0.173, 0.8293, 0.9595], ["Ba", 0.7225, 0.1261, 0.6526], ["N", 0.995, 0.1814, 0.799], ["Ba", 0.8028, 0.6281, 0.7193], ["N", 0.59, 0.4066, 0.6912], ["N", 0.2126, 0.1921, 0.7705], ["O", 0.1253, 0.3517, 0.9655], ["Ba", 0.8614, 0.3992, 0.8791], ["O", 0.3941, 0.4569, 0.9012], ["O", 0.125, 0.3069, 0.5935], ["Ba", 0.4192, 0.9994, 0.9486], ["Ba", 0.1655, 0.0299, 0.8508], ["Ba", 0.9868, 0.8288, 0.9269], ["N", 0.1771, 0.8412, 0.7545], ["Ba", 0.1056, 0.3499, 0.8447], ["O", 0.4889, 0.5443, 0.662], ["Ba", 0.9972, 0.5364, 0.6678], ["O", 0.5337, 0.7137, 0.8805], ["O", 0.8198, 0.8222, 0.631], ["N", 0.548, 0.5244, 0.8009], ["O", 0.0005, 0.3341, 0.9205], ["N", 0.317, 0.0813, 0.9028], ["Ba", 0.2108, 0.2397, 0.9328], ["Ba", 0.5598, 0.0825, 0.8171], ["Ba", 0.8672, 0.2388, 0.7386], ["N", 0.7189, 0.9384, 0.8068], ["O", 0.4091, 0.4944, 0.8476], ["Ba", 0.6035, 0.8782, 0.7593], ["O", 0.2153, 0.9846, 0.8013], ["Si", 0.5657, 0.2483, 0.7592], ["O", 0.7929, 0.6257, 0.5954], ["O", 0.3429, 0.16, 0.9624], ["N", 0.1157, 0.3625, 0.7527], ["Si", 0.839, 0.9347, 0.6079], ["O", 0.4612, 0.4491, 0.5919], ["N", 0.4198, 0.1199, 0.7746], ["O", 0.5625, 0.3949, 0.7551], ["O", 0.7821, 0.5665, 0.8582], ["O", 0.5876, 0.1206, 0.8933], ["N", 0.685, 0.8893, 0.5924], ["Si", 0.5722, 0.4583, 0.6608], ["Si", 0.9813, 0.3326, 0.952], ["Si", 0.5264, 0.8539, 0.6061], ["N", 0.3566, 0.2514, 0.8207], ["Si", 0.3934, 0.4215, 0.8163], ["O", 0.6958, 0.9001, 0.9668], ["Ba", 0.0974, 0.9654, 0.669], ["O", 0.8109, 0.481, 0.9209], ["N", 0.3991, 0.1763, 0.5909], ["Ba", 0.3, 0.3026, 0.724], ["Si", 0.8219, 0.4904, 0.953], ["O", 0.9837, 0.0185, 0.9652], ["N", 0.499, 0.3238, 0.6386], ["Si", 0.8518, 0.0878, 0.8156], ["O", 0.8936, 0.8381, 0.8748], ["Ba", 0.2727, 0.6143, 0.7636], ["Ba", 0.5415, 0.3514, 0.9231], ["Si", 0.146, 0.7698, 0.6196], ["Si", 0.6276, 0.282, 0.6976], ["N", 0.2477, 0.9427, 0.626], ["Ba", 0.5506, 0.7673, 0.6875], ["N", 0.3913, 0.8722, 0.7169], ["O", 0.3861, 0.984, 0.8569], ["Si", 0.3801, 0.0319, 0.6069], ["O", 0.0367, 0.1158, 0.6983], ["N", 0.8221, 0.6386, 0.9613], ["O", 0.8385, 0.1496, 0.8442], ["N", 0.2552, 0.4285, 0.8021], ["N", 0.4905, 0.9839, 0.5945], ["O", 0.9897, 0.7237, 0.634], ["Ba", 0.9769, 0.9241, 0.7752], ["O", 0.4632, 0.4645, 0.9614], ["Si", 0.9249, 0.7164, 0.8632], ["Si", 0.4282, 0.0622, 0.8848], ["Si", 0.8439, 0.0165, 0.9542], ["O", 0.1127, 0.74, 0.5881], ["O", 0.8561, 0.9905, 0.7389], ["N", 0.5158, 0.6169, 0.7466]]}, "structure_after_r2scan": {"lattice_angstrom": [[9.567, 5.524, 0.0], [-9.567, 5.524, 0.0], [0.0, 0.0, 50.448]], "sites_fractional": [["Ga", 0.0076, 0.5125, 0.5555], ["Ga", 0.1557, 0.8158, 0.5566], ["Ga", 0.997, 0.9919, 0.5548], ["Ga", 0.161, 0.3275, 0.5579], ["Ga", 0.3444, 0.6701, 0.5557], ["Ga", 0.3344, 0.162, 0.5552], ["Ga", 0.498, 0.4965, 0.5573], ["Ga", 0.6712, 0.8404, 0.5565], ["Ga", 0.5006, 0.9955, 0.5565], ["Ga", 0.6678, 0.3335, 0.5502], ["Ga", 0.8292, 0.6659, 0.5597], ["Ga", 0.8362, 0.1724, 0.5567], ["N", 0.1789, 0.6677, 0.5418], ["N", 0.3279, 0.9901, 0.5441], ["N", 0.1665, 0.1633, 0.5444], ["N", 0.3304, 0.4942, 0.5447], ["N", 0.5057, 0.8364, 0.5421], ["N", 0.5005, 0.3326, 0.5426], ["N", 0.664, 0.6661, 0.5448], ["N", 0.8378, 0.0077, 0.5427], ["N", 0.6655, 0.1648, 0.5437], ["N", 0.8343, 0.5018, 0.5438], ["N", 0.9969, 0.823, 0.5431], ["N", 0.0029, 0.3411, 0.544], ["Ga", 0.1691, 0.6672, 0.504], ["Ga", 0.332, 0.9974, 0.5051], ["Ga", 0.1662, 0.1664, 0.5051], ["Ga", 0.3324, 0.4991, 0.5055], ["Ga", 0.5008, 0.8335, 0.5043], ["Ga", 0.4989, 0.334, 0.5038], ["Ga", 0.6666, 0.6669, 0.5057], ["Ga", 0.8333, 0.0008, 0.5046], ["Ga", 0.6665, 0.1645, 0.5042], ["Ga", 0.8353, 0.5027, 0.5044], ["Ga", 0.9995, 0.8313, 0.5048], ["Ga", 0.001, 0.3348, 0.5051], ["N", 0.0, 0.5, 0.492], ["N", 0.1667, 0.8333, 0.492], ["N", 0.0, 0.0, 0.492], ["N", 0.1667, 0.3333, 0.492], ["N", 0.3333, 0.6667, 0.492], ["N", 0.3333, 0.1667, 0.492], ["N", 0.5, 0.5, 0.492], ["N", 0.6667, 0.8333, 0.492], ["N", 0.5, 0.0, 0.492], ["N", 0.6667, 0.3333, 0.492], ["N", 0.8333, 0.6667, 0.492], ["N", 0.8333, 0.1667, 0.492], ["Ga", 0.0, 0.5, 0.4532], ["Ga", 0.1667, 0.8333, 0.4532], ["Ga", 0.0, 0.0, 0.4532], ["Ga", 0.1667, 0.3333, 0.4532], ["Ga", 0.3333, 0.6667, 0.4532], ["Ga", 0.3333, 0.1667, 0.4532], ["Ga", 0.5, 0.5, 0.4532], ["Ga", 0.6667, 0.8333, 0.4532], ["Ga", 0.5, 0.0, 0.4532], ["Ga", 0.6667, 0.3333, 0.4532], ["Ga", 0.8333, 0.6667, 0.4532], ["Ga", 0.8333, 0.1667, 0.4532], ["N", 0.1667, 0.6667, 0.4405], ["N", 0.3333, 1.0, 0.4405], ["N", 0.1667, 0.1667, 0.4405], ["N", 0.3333, 0.5, 0.4405], ["N", 0.5, 0.8333, 0.4405], ["N", 0.5, 0.3333, 0.4405], ["N", 0.6667, 0.6667, 0.4405], ["N", 0.8333, 1.0, 0.4405], ["N", 0.6667, 0.1667, 0.4405], ["N", 0.8333, 0.5, 0.4405], ["N", 0.0, 0.8333, 0.4405], ["N", 1.0, 0.3333, 0.4405], ["Ga", 0.1667, 0.6667, 0.4017], ["Ga", 0.3333, 1.0, 0.4017], ["Ga", 0.1667, 0.1667, 0.4017], ["Ga", 0.3333, 0.5, 0.4017], ["Ga", 0.5, 0.8333, 0.4017], ["Ga", 0.5, 0.3333, 0.4017], ["Ga", 0.6667, 0.6667, 0.4017], ["Ga", 0.8333, 1.0, 0.4017], ["Ga", 0.6667, 0.1667, 0.4017], ["Ga", 0.8333, 0.5, 0.4017], ["Ga", 0.0, 0.8333, 0.4017], ["Ga", 1.0, 0.3333, 0.4017], ["N", 0.0, 0.5, 0.389], ["N", 0.1667, 0.8333, 0.389], ["N", 0.0, 0.0, 0.389], ["N", 0.1667, 0.3333, 0.389], ["N", 0.3333, 0.6667, 0.389], ["N", 0.3333, 0.1667, 0.389], ["N", 0.5, 0.5, 0.389], ["N", 0.6667, 0.8333, 0.389], ["N", 0.5, 0.0, 0.389], ["N", 0.6667, 0.3333, 0.389], ["N", 0.8333, 0.6667, 0.389], ["N", 0.8333, 0.1667, 0.389], ["Ga", 0.0, 0.5, 0.3502], ["Ga", 0.1667, 0.8333, 0.3502], ["Ga", 0.0, 0.0, 0.3502], ["Ga", 0.1667, 0.3333, 0.3502], ["Ga", 0.3333, 0.6667, 0.3502], ["Ga", 0.3333, 0.1667, 0.3502], ["Ga", 0.5, 0.5, 0.3502], ["Ga", 0.6667, 0.8333, 0.3502], ["Ga", 0.5, 0.0, 0.3502], ["Ga", 0.6667, 0.3333, 0.3502], ["Ga", 0.8333, 0.6667, 0.3502], ["Ga", 0.8333, 0.1667, 0.3502], ["N", 0.1667, 0.6667, 0.3375], ["N", 0.3333, 1.0, 0.3375], ["N", 0.1667, 0.1667, 0.3375], ["N", 0.3333, 0.5, 0.3375], ["N", 0.5, 0.8333, 0.3375], ["N", 0.5, 0.3333, 0.3375], ["N", 0.6667, 0.6667, 0.3375], ["N", 0.8333, 1.0, 0.3375], ["N", 0.6667, 0.1667, 0.3375], ["N", 0.8333, 0.5, 0.3375], ["N", 0.0, 0.8333, 0.3375], ["N", 1.0, 0.3333, 0.3375], ["H", 0.3333, 1.0, 0.3173], ["H", 0.1667, 0.1667, 0.3173], ["H", 0.3333, 0.5, 0.3173], ["H", 0.5, 0.8333, 0.3173], ["H", 0.6667, 0.6667, 0.3173], ["H", 0.6667, 0.1667, 0.3173], ["H", 0.8333, 0.5, 0.3173], ["H", 0.0, 0.8333, 0.3173], ["H", 1.0, 0.3333, 0.3173], ["Ga", 0.996, 0.4991, 0.0004], ["Ga", 0.1575, 0.8267, 0.996], ["Ga", 0.0014, 0.0015, 0.0013], ["Ga", 0.165, 0.3376, 0.0009], ["Ga", 0.3307, 0.6689, 0.9956], ["Ga", 0.3349, 0.1722, 0.9977], ["Ga", 0.496, 0.4971, 0.9969], ["Ga", 0.6686, 0.8378, 0.0021], ["Ga", 0.4976, 0.9979, 0.0094], ["Ga", 0.6653, 0.3376, 0.0005], ["Ga", 0.8297, 0.6634, 0.9976], ["Ga", 0.8346, 0.1684, 0.0032], ["N", 0.1655, 0.6669, 0.0114], ["N", 0.3288, 0.9984, 0.0116], ["N", 0.1682, 0.1702, 0.0122], ["N", 0.3325, 0.5047, 0.0115], ["N", 0.4979, 0.8306, 0.0133], ["N", 0.4988, 0.3343, 0.0127], ["N", 0.6634, 0.6672, 0.0116], ["N", 0.8352, 0.0033, 0.0144], ["N", 0.6664, 0.1679, 0.0129], ["N", 0.8315, 0.4997, 0.014], ["N", 0.9981, 0.833, 0.0119], ["N", 0.9977, 0.3338, 0.0143], ["Ga", 0.1672, 0.6671, 0.0502], ["Ga", 0.3283, 0.9995, 0.0514], ["Ga", 0.1672, 0.1677, 0.051], ["Ga", 0.3342, 0.5016, 0.0503], ["Ga", 0.4989, 0.8292, 0.0523], ["Ga", 0.4995, 0.3341, 0.0509], ["Ga", 0.6663, 0.6649, 0.0505], ["Ga", 0.8341, 0.0001, 0.0525], ["Ga", 0.6689, 0.1699, 0.0526], ["Ga", 0.8338, 0.5009, 0.0516], ["Ga", 0.9993, 0.8319, 0.0506], ["Ga", 0.0009, 0.3348, 0.0522], ["N", 0.0, 0.5, 0.0642], ["N", 0.1667, 0.8333, 0.0642], ["N", 0.0, 0.0, 0.0642], ["N", 0.1667, 0.3333, 0.0642], ["N", 0.3333, 0.6667, 0.0642], ["N", 0.3333, 0.1667, 0.0642], ["N", 0.5, 0.5, 0.0642], ["N", 0.6667, 0.8333, 0.0642], ["N", 0.5, 0.0, 0.0642], ["N", 0.6667, 0.3333, 0.0642], ["N", 0.8333, 0.6667, 0.0642], ["N", 0.8333, 0.1667, 0.0642], ["Ga", 0.0, 0.5, 0.103], ["Ga", 0.1667, 0.8333, 0.103], ["Ga", 0.0, 0.0, 0.103], ["Ga", 0.1667, 0.3333, 0.103], ["Ga", 0.3333, 0.6667, 0.103], ["Ga", 0.3333, 0.1667, 0.103], ["Ga", 0.5, 0.5, 0.103], ["Ga", 0.6667, 0.8333, 0.103], ["Ga", 0.5, 0.0, 0.103], ["Ga", 0.6667, 0.3333, 0.103], ["Ga", 0.8333, 0.6667, 0.103], ["Ga", 0.8333, 0.1667, 0.103], ["N", 0.1667, 0.6667, 0.1157], ["N", 0.3333, 1.0, 0.1157], ["N", 0.1667, 0.1667, 0.1157], ["N", 0.3333, 0.5, 0.1157], ["N", 0.5, 0.8333, 0.1157], ["N", 0.5, 0.3333, 0.1157], ["N", 0.6667, 0.6667, 0.1157], ["N", 0.8333, 1.0, 0.1157], ["N", 0.6667, 0.1667, 0.1157], ["N", 0.8333, 0.5, 0.1157], ["N", 0.0, 0.8333, 0.1157], ["N", 1.0, 0.3333, 0.1157], ["Ga", 0.1667, 0.6667, 0.1544], ["Ga", 0.3333, 1.0, 0.1544], ["Ga", 0.1667, 0.1667, 0.1544], ["Ga", 0.3333, 0.5, 0.1544], ["Ga", 0.5, 0.8333, 0.1544], ["Ga", 0.5, 0.3333, 0.1544], ["Ga", 0.6667, 0.6667, 0.1544], ["Ga", 0.8333, 1.0, 0.1544], ["Ga", 0.6667, 0.1667, 0.1544], ["Ga", 0.8333, 0.5, 0.1544], ["Ga", 0.0, 0.8333, 0.1544], ["Ga", 1.0, 0.3333, 0.1544], ["N", 0.0, 0.5, 0.1671], ["N", 0.1667, 0.8333, 0.1671], ["N", 0.0, 0.0, 0.1671], ["N", 0.1667, 0.3333, 0.1671], ["N", 0.3333, 0.6667, 0.1671], ["N", 0.3333, 0.1667, 0.1671], ["N", 0.5, 0.5, 0.1671], ["N", 0.6667, 0.8333, 0.1671], ["N", 0.5, 0.0, 0.1671], ["N", 0.6667, 0.3333, 0.1671], ["N", 0.8333, 0.6667, 0.1671], ["N", 0.8333, 0.1667, 0.1671], ["Ga", 0.0, 0.5, 0.2059], ["Ga", 0.1667, 0.8333, 0.2059], ["Ga", 0.0, 0.0, 0.2059], ["Ga", 0.1667, 0.3333, 0.2059], ["Ga", 0.3333, 0.6667, 0.2059], ["Ga", 0.3333, 0.1667, 0.2059], ["Ga", 0.5, 0.5, 0.2059], ["Ga", 0.6667, 0.8333, 0.2059], ["Ga", 0.5, 0.0, 0.2059], ["Ga", 0.6667, 0.3333, 0.2059], ["Ga", 0.8333, 0.6667, 0.2059], ["Ga", 0.8333, 0.1667, 0.2059], ["N", 0.1667, 0.6667, 0.2186], ["N", 0.3333, 1.0, 0.2186], ["N", 0.1667, 0.1667, 0.2186], ["N", 0.3333, 0.5, 0.2186], ["N", 0.5, 0.8333, 0.2186], ["N", 0.5, 0.3333, 0.2186], ["N", 0.6667, 0.6667, 0.2186], ["N", 0.8333, 1.0, 0.2186], ["N", 0.6667, 0.1667, 0.2186], ["N", 0.8333, 0.5, 0.2186], ["N", 0.0, 0.8333, 0.2186], ["N", 1.0, 0.3333, 0.2186], ["H", 0.3333, 1.0, 0.2388], ["H", 0.1667, 0.1667, 0.2388], ["H", 0.3333, 0.5, 0.2388], ["H", 0.5, 0.8333, 0.2388], ["H", 0.6667, 0.6667, 0.2388], ["H", 0.6667, 0.1667, 0.2388], ["H", 0.8333, 0.5, 0.2388], ["H", 0.0, 0.8333, 0.2388], ["H", 1.0, 0.3333, 0.2388], ["N", 0.5471, 0.166, 0.7266], ["Si", 0.2869, 0.1338, 0.7921], ["Ba", 0.711, 0.9516, 0.8792], ["Ba", 0.8007, 0.4841, 0.8065], ["O", 0.8391, 0.9897, 0.9223], ["O", 0.9101, 0.0695, 0.6226], ["O", 0.9691, 0.7529, 0.8334], ["O", 0.2389, 0.5521, 0.8764], ["Si", 0.7929, 0.6487, 0.6242], ["Ba", 0.6512, 0.6859, 0.8352], ["O", 0.6839, 0.2498, 0.775], ["O", 0.509, 0.0968, 0.6809], ["O", 0.7483, 0.6254, 0.7696], ["O", 0.6889, 0.5311, 0.6446], ["Si", 0.4269, 0.0172, 0.7093], ["Si", 0.3787, 0.538, 0.8764], ["N", 0.9622, 0.4599, 0.9635], ["O", 0.7469, 0.0007, 0.6961], ["Si", 0.5717, 0.5302, 0.768], ["O", 0.8332, 0.816, 0.6942], ["Ba", 0.1494, 0.6146, 0.9202], ["N", 0.3653, 0.8341, 0.7925], ["Ba", 0.195, 0.7017, 0.8369], ["O", 0.6807, 0.3368, 0.9641], ["O", 0.3562, 0.7094, 0.9602], ["O", 0.8519, 0.2233, 0.5918], ["Si", 0.9749, 0.2341, 0.6114], ["O", 0.2643, 0.9962, 0.7087], ["O", 0.0293, 0.6972, 0.8824], ["O", 0.9354, 0.9139, 0.5872], ["O", 0.9772, 0.4689, 0.835], ["O", 0.0775, 0.7212, 0.7024], ["O", 0.1609, 0.6403, 0.6323], ["Si", 0.2034, 0.827, 0.7223], ["O", 0.8538, 0.166, 0.9634], ["Si", 0.1206, 0.2694, 0.78], ["O", 0.9973, 0.3249, 0.6373], ["Si", 0.8677, 0.9667, 0.707], ["Ba", 0.2972, 0.5104, 0.6302], ["O", 0.7745, 0.3015, 0.6923], ["Ba", 0.5359, 0.6771, 0.9349], ["O", 0.3916, 0.6947, 0.5913], ["Si", 0.2827, 0.9078, 0.7778], ["O", 0.5121, 0.8293, 0.6376], ["Si", 0.4237, 0.3021, 0.6097], ["O", 0.1632, 0.8319, 0.96], ["Ba", 0.715, 0.0954, 0.6544], ["N", 0.9652, 0.1606, 0.7973], ["Ba", 0.7806, 0.6034, 0.7203], ["N", 0.5761, 0.382, 0.6901], ["N", 0.1855, 0.1615, 0.7716], ["O", 0.1251, 0.3392, 0.9651], ["Ba", 0.8351, 0.3704, 0.8778], ["O", 0.3761, 0.4421, 0.9013], ["O", 0.1211, 0.2917, 0.5941], ["Ba", 0.4045, 0.9941, 0.9472], ["Ba", 0.1502, 0.0101, 0.851], ["Ba", 0.9706, 0.8163, 0.9262], ["N", 0.1573, 0.8185, 0.7544], ["Ba", 0.0878, 0.333, 0.8432], ["O", 0.4634, 0.5271, 0.6669], ["Ba", 0.9793, 0.51, 0.6689], ["O", 0.5164, 0.6937, 0.8797], ["O", 0.8022, 0.7991, 0.6306], ["N", 0.5266, 0.4999, 0.8006], ["O", 0.0004, 0.3276, 0.9204], ["N", 0.3077, 0.0733, 0.9033], ["Ba", 0.1924, 0.2188, 0.9287], ["Ba", 0.5361, 0.0626, 0.8171], ["Ba", 0.8485, 0.2053, 0.7395], ["N", 0.6957, 0.9152, 0.8116], ["O", 0.3877, 0.4698, 0.8473], ["Ba", 0.5935, 0.8553, 0.7628], ["O", 0.2018, 0.9593, 0.8019], ["Si", 0.5463, 0.2239, 0.7584], ["O", 0.7604, 0.6029, 0.5934], ["O", 0.3399, 0.1659, 0.9621], ["N", 0.0971, 0.3392, 0.7515], ["Si", 0.826, 0.9154, 0.608], ["O", 0.4471, 0.4338, 0.5922], ["N", 0.3993, 0.0968, 0.7737], ["O", 0.5457, 0.372, 0.7551], ["O", 0.7665, 0.5475, 0.8607], ["O", 0.5761, 0.1088, 0.8932], ["N", 0.6734, 0.8777, 0.593], ["Si", 0.5355, 0.4326, 0.6619], ["Si", 0.9843, 0.3282, 0.9518], ["Si", 0.5135, 0.8402, 0.6062], ["N", 0.3385, 0.2266, 0.8208], ["Si", 0.372, 0.3955, 0.8155], ["O", 0.6909, 0.8936, 0.9664], ["Ba", 0.0764, 0.9321, 0.6684], ["O", 0.8159, 0.4746, 0.921], ["N", 0.3802, 0.1601, 0.5917], ["Ba", 0.2741, 0.264, 0.7243], ["Si", 0.8232, 0.4831, 0.953], ["O", 0.9749, 0.0084, 0.9648], ["N", 0.4264, 0.2974, 0.6413], ["Si", 0.8295, 0.0715, 0.816], ["O", 0.8769, 0.8214, 0.8755], ["Ba", 0.2616, 0.59, 0.7621], ["Ba", 0.5387, 0.3545, 0.9237], ["Si", 0.0955, 0.7104, 0.6143], ["Si", 0.6111, 0.256, 0.6966], ["N", 0.1894, 0.8853, 0.6081], ["Ba", 0.5336, 0.7411, 0.6938], ["N", 0.3732, 0.8494, 0.7175], ["O", 0.3685, 0.9616, 0.8582], ["Si", 0.3502, 0.0008, 0.6019], ["O", 0.025, 0.0845, 0.6982], ["N", 0.8241, 0.6305, 0.9618], ["O", 0.8178, 0.1438, 0.8437], ["N", 0.233, 0.4011, 0.8017], ["N", 0.482, 0.9737, 0.5946], ["O", 0.9518, 0.6781, 0.6316], ["Ba", 0.9594, 0.8956, 0.7771], ["O", 0.4745, 0.4764, 0.9616], ["Si", 0.9086, 0.6998, 0.8636], ["Si", 0.4163, 0.0506, 0.8848], ["Si", 0.8379, 0.0106, 0.9533], ["O", 0.0421, 0.6424, 0.5842], ["O", 0.8435, 0.955, 0.7391], ["N", 0.5094, 0.6009, 0.7457]]}, "definitions": "The barrier for holes is the channel's valence edge less the insulator's, and that for electrons is the insulator's conduction edge less the channel's. By our own rule, the glass's valence edge passes over one filled level for every 20 anions, which in oxides usually puts it 0.2 to 0.7 eV under the highest, and with nitrogen can put it further. Its conduction edge passes over up to as many empty levels that are spread over fewer than ten atoms.", "run_times": ["r²SCAN and HSE06 on the channel's crystal (4 atoms): 11 s on 16 vCPUs (Intel Xeon).", "melt, quench and vibrations of the glass with PET-MAD, 6 runs (106 atoms): 1,385 to 3,229 s each on 4 vCPUs (AMD EPYC).", "r²SCAN relaxation of the glass in the DFT code, 6 runs (106 atoms): 130 to 795 s each on 16 vCPUs (AMD EPYC, Intel Xeon).", "levels of the glass in the DFT code, once with HSE06 and twice with dielectric-dependent PBE0, 6 runs (106 atoms): 310 to 384 s each on 16 vCPUs (Intel Xeon).", "melt and quench of the insulator on the channel with PET-MAD, 10 runs (291 atoms): 984 to 1,784 s each on 16 vCPUs (AMD EPYC, Intel Xeon).", "r²SCAN relaxation of the stack in the DFT code, 10 runs (381 atoms): 373 to 1,045 s each on 16 vCPUs (AMD EPYC, Intel Xeon)."]}